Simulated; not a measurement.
{"subject": "A step of wet etching: the Si–Si bond of Si(OH)F₂–SiH₃, attacked in water by HF₂⁻, with 3 further water molecules", "context": "The cluster is a free molecule that stands for one site of silicon, with no lattice to hold it. The etchant is met in buffered and dilute HF. Clusters and etchants are crossed systematically, so this needn't be a workable etch, and one step's rate isn't a film's etch rate.", "cluster_smiles": "O[Si:1](F)(F)[SiH3:2]", "etchant_smiles": "[F-:3].F", "numbered_atoms": "1 is the centre, 2 leaves it, and 3 or an atom like it attacks. Protons on N, O, S and halogens are free to move, so the names are of the starting forms.", "total_charge": -1, "method": {"search": "A learned potential (OrbMol-v2), with a correction for the solvent that we fitted to DFT, searched at random for the complexes, intermediates and saddles, with protons passing directly or by way of the other molecules. It kept only paths on which the named etchant breaks the named bond, though a water may bind the centre too, and which leave the cluster's other bonds whole. So an attack by another of the molecules, on another bond or on a capping group may be faster. Most of that search ran on a quicker network that we taught to copy the potential, which then refined the lowest. All structures are closed shells, so no path by way of radicals, or of the solid's own electrons and holes, was searched.", "structures_and_vibrations": "B3LYP-D4 in PySCF, in a C-PCM continuum of water with SMD's radii (but at least 2 Å for metals), then converged the lowest candidates, followed each saddle downhill to both its ends by relaxations in short steps, and gave the vibrations, by differences of its forces. Its basis is def2-SVP on H to F, and def2-TZVP on heavier atoms without the main groups' f functions, with diffuse functions on N, chalcogens and halogens. Every structure, vibration and energy here is from DFT or beyond. ", "energies": "Final energies are single points by PySCF, in the def2-TZVPD basis with density fitting, in SMD's continuum of water at 25 °C, with SMD18's radii for Br and I and at least 2 Å for each metal. Elements past Kr have def2's scalar-relativistic core potentials, and there is no other relativity, no spin–orbit coupling and no counterpoise correction. The second continuum is C-PCM, with 1.2 times the van der Waals radii (1.32 Å for H, and at least 2.4 Å for metals) and no surface tensions. The values in a vacuum are on the same structures. There most ions with two or more negative charges don't bind their last electrons, which only the basis holds in. CCSD(T) is a composite estimate of its basis limit in a vacuum, with ωB97M-V's solvation energy added: Hartree–Fock in quadruple zeta, MP2's correlation extrapolated from triple and quadruple zeta (both by PySCF), and Psi4's DLPNO-CCSD(T) less its local MP2 in triple zeta, with its normal cut-offs, but for a tight one on pairs and looser ones on triples. The bases are jun-cc-pV(n+d)Z for H, B to F and Al to Cl, cc-pwCVnZ for the d block, and aug-cc-pwCVnZ less its highest diffuse shell for the heavier p block, with core potentials from Cu on. The d block's outer cores and the heavier p block's d shells are correlated, and other cores are frozen. On 14 small reactions of ours, the local approximation was 0.014 eV (0.6% of their mean size) from canonical CCSD(T) on average, and at most 0.04 eV (3%), and bound every complex a little too weakly.", "charges_and_bond_orders": "Charges, Wiberg's bond orders (both in intrinsic atomic orbitals) and frontier levels are ωB97M-V's in SMD. Atoms are numbered by their lines in that point's own structure, and angles are in degrees.", "free_energies": "A free energy adds to each method's energy the zero-point and thermal terms of a rigid rotor and harmonic oscillator, with Grimme's free-rotor entropy for soft modes, at 1 mol/L. Each state is the lowest arrangement that was found for it, with no symmetry number or entropy of conformers, so values are for one bond. Changes of conformer and of hydrogen bonds, the moves of protons away from an intermediate's centre or within the reactants' and products' complexes, and a metal's uptake of water are all taken to be fast.", "barriers_and_rates": "The barrier is the largest rise in free energy along the path, from the separate reactants, their complex, or any intermediate that is reached before that rise's top. B3LYP-D4, with estimated thermal terms, judges which minima off the path are so reached. But where such a minimum seemed deep enough to raise the barrier, and its way in lay within about 30 kJ/mol of that top, ωB97M-V at 25 °C settles it for all methods. Every method's barrier is along the path that is lowest by ωB97M-V, which needn't be its own lowest. Rates are Eyring's, with no tunnelling or recrossing. The continuum is that of pure water at 25 °C at every temperature, which is a rough stand-in for a hot or concentrated bath, and its own entropy is counted in the energy. Bringing molecules together costs a gas's entropy here, so a barrier from the separate reactants probably grows too fast with temperature, by roughly 15 kJ/mol in 100 K, and these rates give no reliable activation energy."}, "known_errors": "These calculations missed their check against measurements, in every method. On 31 measured rates of molecules in water, ωB97M-V's barriers are 13 kJ/mol (17%) off on average, which is over a hundredfold in rate. It orders 49 of 53 clearly different pairs of molecules' rates rightly, but its differences are about as far off as the measured ones are large. Against 19 etch rates of Si, Ge and their compounds, each taken as one site's barrier, it's 27 kJ/mol (30%) off, and orders only 16 of 21 clear pairs rightly, so it doesn't predict selectivities. Its 22 activation energies are 30 kJ/mol (51%) too low on average. No molecule tested an oxidation, fluoride's attack on Si, or any bond of Si or Ge but Si–O, and nothing tested HfO₂, ZrO₂, a low-k film or any III–V compound but AlN. For Si–Si and Si–H bonds, ωB97M-V's barriers are 4 kJ/mol (5%) off on average against five etch rates of silicon, in baths with no oxidant. In our own tests, three new searches in place of the one, with an earlier and less thorough way of following them up, moved 102 barriers by 4 kJ/mol (6%) on average, 13 of them by over 10, and by at most 26. Converging and vibrating the structures again in a triple-zeta basis on every atom moved 21 smaller cases' barriers by 1.2 kJ/mol (1.4%) on average, and by at most 4. The forces leave out the grid's response. Adding it, on a finer grid, moved 34 structures' free energies by 0.3 kJ/mol on average (0.4% of a typical barrier), and by at most 3.", "separate_reactants": {"about": "The zero of every level is the cluster alone at 1 mol/L, and the etchant together with its waters at 1 mol/L, each in the continuum. The etchant's waters are arranged as in a further search, for forms with fewer hydrogen bonds, whose softer vibrations lower the free energy. ", "cluster": {"centre": "Si2", "centre's_charge": 1.64, "centre's_neighbours": [{"atoms": "Si2–Si5", "group": "SiH₃, which leaves", "length_ang": 2.332, "bond_order": 0.93, "charge": 0.35}, {"atoms": "Si2–O1", "group": "OH", "length_ang": 1.621, "bond_order": 0.82, "charge": -0.9, "hydrogen_bonds_accepted": 0, "angle_from_the_leaving_atom": 111}, {"atoms": "Si2–F3", "group": "F", "length_ang": 1.616, "bond_order": 0.62, "charge": -0.59, "hydrogen_bonds_accepted": 0, "angle_from_the_leaving_atom": 112}, {"atoms": "Si2–F4", "group": "F", "length_ang": 1.616, "bond_order": 0.62, "charge": -0.59, "hydrogen_bonds_accepted": 0, "angle_from_the_leaving_atom": 112}], "highest_filled_eV": -11.064, "lowest_empty_eV": 0.786}, "etchant_with_its_waters": {"molecules": "HF₂⁻ + 3 H₂O", "highest_filled_eV": -11.33, "imaginary_modes_counted_as_real_per_cm": ["52i"]}}, "mechanism": "associative: the centre takes a new group, and the bond breaks afterwards", "lowest_path_found": [{"point": "the reactants' complex", "molecules": "Si₂H₄OF₂ + HF₂⁻ + 3 H₂O", "free_energy_at_25_C_kJ_per_mol": {"ωB97M-V": 29.6, "PBE0-D3(BJ)": 20.1, "r²SCAN-D4": 16.3, "LC-ωPBE-D3(BJ)": 31.0, "CCSD(T)": 35.2, "ωB97M-V in C-PCM": 22.9}, "energy_without_thermal_terms_by_ωB97M-V_kJ_per_mol": -39.8, "centre": "Si2", "centre's_charge": 1.64, "centre's_neighbours": [{"atoms": "Si2–Si5", "group": "SiH₃, which leaves", "length_ang": 2.335, "bond_order": 0.92, "charge": 0.31}, {"atoms": "Si2–O1", "group": "OH", "length_ang": 1.602, "bond_order": 0.85, "charge": -0.95, "hydrogen_bonds_accepted": 0, "angle_from_the_leaving_atom": 118}, {"atoms": "Si2–F3", "group": "F", "length_ang": 1.628, "bond_order": 0.6, "charge": -0.58, "hydrogen_bonds_accepted": 1, "angle_from_the_leaving_atom": 109}, {"atoms": "Si2–F4", "group": "F", "length_ang": 1.616, "bond_order": 0.62, "charge": -0.59, "hydrogen_bonds_accepted": 0, "angle_from_the_leaving_atom": 110}]}, {"point": "saddle 1", "what": "Between the two ends of its descents, Si2–F6 forms and H16 moves from F6 to F7.", "unstable_mode_per_cm": "146i", "that_mode_mostly_changes": ["Si2–F6"], "free_energy_at_25_C_kJ_per_mol": {"ωB97M-V": 32.8, "PBE0-D3(BJ)": 34.4, "r²SCAN-D4": 25.2, "LC-ωPBE-D3(BJ)": 41.1, "CCSD(T)": 41.8, "ωB97M-V in C-PCM": 25.3}, "energy_without_thermal_terms_by_ωB97M-V_kJ_per_mol": -40.9, "centre": "Si2", "centre's_charge": 1.61, "centre's_neighbours": [{"atoms": "Si2–Si5", "group": "SiH₃, which leaves", "length_ang": 2.326, "bond_order": 0.92, "charge": 0.34}, {"atoms": "Si2–O1", "group": "OH", "length_ang": 1.629, "bond_order": 0.78, "charge": -0.9, "hydrogen_bonds_accepted": 1, "angle_from_the_leaving_atom": 122}, {"atoms": "Si2–F3", "group": "F", "length_ang": 1.624, "bond_order": 0.61, "charge": -0.59, "hydrogen_bonds_accepted": 0, "angle_from_the_leaving_atom": 117}, {"atoms": "Si2–F4", "group": "F", "length_ang": 1.651, "bond_order": 0.56, "charge": -0.62, "hydrogen_bonds_accepted": 0, "angle_from_the_leaving_atom": 104}, {"atoms": "Si2–F6", "group": "F", "length_ang": 2.302, "bond_order": 0.17, "charge": -0.63, "hydrogen_bonds_accepted": 1, "angle_from_the_leaving_atom": 74}], "other_changing_bonds": [{"atoms": "F6–H16", "length_ang": 1.237, "bond_order": 0.33}, {"atoms": "F7–H16", "length_ang": 1.064, "bond_order": 0.49}]}, {"point": "intermediate 1", "what": "an adduct", "molecules": "Si₂H₄OF₃⁻ + HF + 3 H₂O", "free_energy_at_25_C_kJ_per_mol": {"ωB97M-V": 8.1, "PBE0-D3(BJ)": 8.3, "r²SCAN-D4": -0.7, "LC-ωPBE-D3(BJ)": 14.5, "CCSD(T)": 16.7, "ωB97M-V in C-PCM": 4.3}, "energy_without_thermal_terms_by_ωB97M-V_kJ_per_mol": -75.3, "centre": "Si2", "centre's_charge": 1.65, "centre's_neighbours": [{"atoms": "Si2–Si5", "group": "SiH₃, which leaves", "length_ang": 2.348, "bond_order": 0.88, "charge": 0.26}, {"atoms": "Si2–O1", "group": "OH", "length_ang": 1.686, "bond_order": 0.68, "charge": -0.88, "hydrogen_bonds_accepted": 1, "angle_from_the_leaving_atom": 124}, {"atoms": "Si2–F3", "group": "F", "length_ang": 1.733, "bond_order": 0.48, "charge": -0.66, "hydrogen_bonds_accepted": 0, "angle_from_the_leaving_atom": 89}, {"atoms": "Si2–F4", "group": "F", "length_ang": 1.736, "bond_order": 0.46, "charge": -0.64, "hydrogen_bonds_accepted": 1, "angle_from_the_leaving_atom": 92}, {"atoms": "Si2–F7", "group": "F", "length_ang": 1.649, "bond_order": 0.59, "charge": -0.61, "hydrogen_bonds_accepted": 0, "angle_from_the_leaving_atom": 121}]}, {"point": "saddle 2", "what": "Between the two ends of its descents, Si2–F6 forms, H11 moves from O10 to O1, H20 moves from O8 to O10 and H21 moves from F6 to O8.", "unstable_mode_per_cm": "229i", "that_mode_mostly_changes": ["F6–H21", "O8–H21", "Si2–F6"], "free_energy_at_25_C_kJ_per_mol": {"ωB97M-V": 44.4, "PBE0-D3(BJ)": 53.3, "r²SCAN-D4": 35.3, "LC-ωPBE-D3(BJ)": 54.5, "CCSD(T)": 63.0, "ωB97M-V in C-PCM": 46.6}, "energy_without_thermal_terms_by_ωB97M-V_kJ_per_mol": -27.6, "centre": "Si2", "centre's_charge": 1.63, "centre's_neighbours": [{"atoms": "Si2–Si5", "group": "SiH₃, which leaves", "length_ang": 2.369, "bond_order": 0.85, "charge": 0.26}, {"atoms": "Si2–O1", "group": "OH", "length_ang": 1.729, "bond_order": 0.62, "charge": -0.87, "hydrogen_bonds_accepted": 1, "angle_from_the_leaving_atom": 165}, {"atoms": "Si2–F3", "group": "F", "length_ang": 1.71, "bond_order": 0.48, "charge": -0.65, "hydrogen_bonds_accepted": 0, "angle_from_the_leaving_atom": 91}, {"atoms": "Si2–F4", "group": "F", "length_ang": 1.705, "bond_order": 0.49, "charge": -0.61, "hydrogen_bonds_accepted": 1, "angle_from_the_leaving_atom": 99}, {"atoms": "Si2–F6", "group": "F", "length_ang": 2.17, "bond_order": 0.21, "charge": -0.58, "hydrogen_bonds_accepted": 1, "angle_from_the_leaving_atom": 80}, {"atoms": "Si2–F7", "group": "F", "length_ang": 1.722, "bond_order": 0.48, "charge": -0.65, "hydrogen_bonds_accepted": 0, "angle_from_the_leaving_atom": 91}], "other_changing_bonds": [{"atoms": "F6–H21", "length_ang": 1.181, "bond_order": 0.37}, {"atoms": "O8–H20", "length_ang": 1.026, "bond_order": 0.65}, {"atoms": "O8–H21", "length_ang": 1.17, "bond_order": 0.45}, {"atoms": "O10–H20", "length_ang": 1.552, "bond_order": 0.18}]}, {"point": "intermediate 2", "what": "an adduct", "molecules": "Si₂H₅OF₄⁻ + 3 H₂O", "free_energy_at_25_C_kJ_per_mol": {"ωB97M-V": -2.9, "PBE0-D3(BJ)": 9.6, "r²SCAN-D4": -6.9, "LC-ωPBE-D3(BJ)": 10.9, "CCSD(T)": 8.6, "ωB97M-V in C-PCM": -3.1}, "energy_without_thermal_terms_by_ωB97M-V_kJ_per_mol": -90.7, "centre": "Si2", "centre's_charge": 1.67, "centre's_neighbours": [{"atoms": "Si2–Si5", "group": "SiH₃, which leaves", "length_ang": 2.375, "bond_order": 0.83, "charge": 0.22}, {"atoms": "Si2–O1", "group": "OH₂", "length_ang": 1.944, "bond_order": 0.38, "charge": -0.69, "hydrogen_bonds_accepted": 0, "angle_from_the_leaving_atom": 177}, {"atoms": "Si2–F3", "group": "F", "length_ang": 1.703, "bond_order": 0.5, "charge": -0.65, "hydrogen_bonds_accepted": 0, "angle_from_the_leaving_atom": 96}, {"atoms": "Si2–F4", "group": "F", "length_ang": 1.741, "bond_order": 0.46, "charge": -0.62, "hydrogen_bonds_accepted": 1, "angle_from_the_leaving_atom": 91}, {"atoms": "Si2–F6", "group": "F", "length_ang": 1.727, "bond_order": 0.47, "charge": -0.62, "hydrogen_bonds_accepted": 1, "angle_from_the_leaving_atom": 95}, {"atoms": "Si2–F7", "group": "F", "length_ang": 1.706, "bond_order": 0.5, "charge": -0.65, "hydrogen_bonds_accepted": 0, "angle_from_the_leaving_atom": 96}]}, {"point": "saddle 3", "what": "Between the two ends of its descents, Si2–Si5 breaks.", "unstable_mode_per_cm": "63i", "that_mode_mostly_changes": ["Si2–Si5"], "free_energy_at_25_C_kJ_per_mol": {"ωB97M-V": 59.2, "PBE0-D3(BJ)": 67.9, "r²SCAN-D4": 50.0, "LC-ωPBE-D3(BJ)": 87.0, "CCSD(T)": 70.8, "ωB97M-V in C-PCM": 57.1}, "energy_without_thermal_terms_by_ωB97M-V_kJ_per_mol": -22.7, "centre": "Si2", "centre's_charge": 2.03, "centre's_neighbours": [{"atoms": "Si2–Si5", "group": "SiH₃, which leaves", "length_ang": 3.477, "bond_order": 0.12, "charge": -0.27}, {"atoms": "Si2–O1", "group": "OH₂", "length_ang": 1.776, "bond_order": 0.51, "charge": -0.72, "hydrogen_bonds_accepted": 0, "angle_from_the_leaving_atom": 82}, {"atoms": "Si2–F3", "group": "F", "length_ang": 1.651, "bond_order": 0.56, "charge": -0.62, "hydrogen_bonds_accepted": 0, "angle_from_the_leaving_atom": 91}, {"atoms": "Si2–F4", "group": "F", "length_ang": 1.628, "bond_order": 0.59, "charge": -0.61, "hydrogen_bonds_accepted": 0, "angle_from_the_leaving_atom": 170}, {"atoms": "Si2–F6", "group": "F", "length_ang": 1.652, "bond_order": 0.58, "charge": -0.61, "hydrogen_bonds_accepted": 0, "angle_from_the_leaving_atom": 79}, {"atoms": "Si2–F7", "group": "F", "length_ang": 1.652, "bond_order": 0.56, "charge": -0.61, "hydrogen_bonds_accepted": 0, "angle_from_the_leaving_atom": 70}]}, {"point": "intermediate 3", "what": "an intermediate with the bond broken and a new group on the centre", "molecules": "SiH₂OF₄ + SiH₃⁻ + 3 H₂O", "free_energy_at_25_C_kJ_per_mol": {"ωB97M-V": 39.2, "PBE0-D3(BJ)": 39.1, "r²SCAN-D4": 23.2, "LC-ωPBE-D3(BJ)": 60.7, "CCSD(T)": 45.9, "ωB97M-V in C-PCM": 35.4}, "energy_without_thermal_terms_by_ωB97M-V_kJ_per_mol": -30.6, "centre": "Si2", "centre's_charge": 2.08, "centre's_neighbours": [{"atoms": "Si2–Si5", "group": "SiH₃, which leaves", "length_ang": 6.308, "bond_order": 0, "charge": -0.27}, {"atoms": "Si2–O1", "group": "OH₂", "length_ang": 1.701, "bond_order": 0.59, "charge": -0.76, "hydrogen_bonds_accepted": 0, "angle_from_the_leaving_atom": 28}, {"atoms": "Si2–F3", "group": "F", "length_ang": 1.674, "bond_order": 0.54, "charge": -0.64, "hydrogen_bonds_accepted": 0, "angle_from_the_leaving_atom": 105}, {"atoms": "Si2–F4", "group": "F", "length_ang": 1.674, "bond_order": 0.54, "charge": -0.64, "hydrogen_bonds_accepted": 0, "angle_from_the_leaving_atom": 72}, {"atoms": "Si2–F6", "group": "F", "length_ang": 1.629, "bond_order": 0.61, "charge": -0.6, "hydrogen_bonds_accepted": 0, "angle_from_the_leaving_atom": 99}, {"atoms": "Si2–F7", "group": "F", "length_ang": 1.629, "bond_order": 0.61, "charge": -0.6, "hydrogen_bonds_accepted": 0, "angle_from_the_leaving_atom": 140}]}, {"point": "saddle 4", "what": "Between the two ends of its descents, H17 moves from O1 to O9.", "unstable_mode_per_cm": "462i", "that_mode_mostly_changes": ["O9–H17", "O1–H17"], "free_energy_at_25_C_kJ_per_mol": {"ωB97M-V": 37.7, "PBE0-D3(BJ)": 36.6, "r²SCAN-D4": 20.2, "LC-ωPBE-D3(BJ)": 58.4, "CCSD(T)": 46.7, "ωB97M-V in C-PCM": 34.9}, "energy_without_thermal_terms_by_ωB97M-V_kJ_per_mol": -27.8, "note": "By ωB97M-V, with the thermal terms, it lies under a neighbouring minimum, and so is no barrier from that side.", "centre": "Si2", "centre's_charge": 2.08, "centre's_neighbours": [{"atoms": "Si2–Si5", "group": "SiH₃, which leaves", "length_ang": 6.466, "bond_order": 0, "charge": -0.28}, {"atoms": "Si2–O1", "group": "OH₂", "length_ang": 1.687, "bond_order": 0.62, "charge": -0.79, "hydrogen_bonds_accepted": 0, "angle_from_the_leaving_atom": 25}, {"atoms": "Si2–F3", "group": "F", "length_ang": 1.632, "bond_order": 0.6, "charge": -0.6, "hydrogen_bonds_accepted": 0, "angle_from_the_leaving_atom": 138}, {"atoms": "Si2–F4", "group": "F", "length_ang": 1.632, "bond_order": 0.6, "charge": -0.6, "hydrogen_bonds_accepted": 0, "angle_from_the_leaving_atom": 102}, {"atoms": "Si2–F6", "group": "F", "length_ang": 1.68, "bond_order": 0.53, "charge": -0.65, "hydrogen_bonds_accepted": 0, "angle_from_the_leaving_atom": 73}, {"atoms": "Si2–F7", "group": "F", "length_ang": 1.679, "bond_order": 0.53, "charge": -0.65, "hydrogen_bonds_accepted": 0, "angle_from_the_leaving_atom": 105}], "other_changing_bonds": [{"atoms": "O1–H17", "length_ang": 1.176, "bond_order": 0.44}, {"atoms": "O9–H17", "length_ang": 1.235, "bond_order": 0.39}]}, {"point": "intermediate 4", "what": "an intermediate with the bond broken and a new group on the centre", "molecules": "SiHOF₄⁻ + SiH₃⁻ + H₃O⁺ + 2 H₂O", "free_energy_at_25_C_kJ_per_mol": {"ωB97M-V": 39.2, "PBE0-D3(BJ)": 42.4, "r²SCAN-D4": 27.3, "LC-ωPBE-D3(BJ)": 65.1, "CCSD(T)": 48.1, "ωB97M-V in C-PCM": 40.5}, "energy_without_thermal_terms_by_ωB97M-V_kJ_per_mol": -41.3, "centre": "Si2", "centre's_charge": 2.06, "centre's_neighbours": [{"atoms": "Si2–Si5", "group": "SiH₃, which leaves", "length_ang": 4.812, "bond_order": 0, "charge": -0.27}, {"atoms": "Si2–O1", "group": "OH", "length_ang": 1.669, "bond_order": 0.68, "charge": -0.86, "hydrogen_bonds_accepted": 1, "angle_from_the_leaving_atom": 38}, {"atoms": "Si2–F3", "group": "F", "length_ang": 1.634, "bond_order": 0.6, "charge": -0.6, "hydrogen_bonds_accepted": 0, "angle_from_the_leaving_atom": 98}, {"atoms": "Si2–F4", "group": "F", "length_ang": 1.705, "bond_order": 0.5, "charge": -0.62, "hydrogen_bonds_accepted": 1, "angle_from_the_leaving_atom": 121}, {"atoms": "Si2–F6", "group": "F", "length_ang": 1.633, "bond_order": 0.6, "charge": -0.6, "hydrogen_bonds_accepted": 0, "angle_from_the_leaving_atom": 134}, {"atoms": "Si2–F7", "group": "F", "length_ang": 1.686, "bond_order": 0.53, "charge": -0.65, "hydrogen_bonds_accepted": 0, "angle_from_the_leaving_atom": 60}]}, {"point": "saddle 5", "what": "Between the two ends of its descents, H17 moves from O8 to O9 and H18 moves from O9 to Si5.", "unstable_mode_per_cm": "744i", "that_mode_mostly_changes": ["O8–H17", "O9–H17"], "free_energy_at_25_C_kJ_per_mol": {"ωB97M-V": 34.3, "PBE0-D3(BJ)": 34.9, "r²SCAN-D4": 16.8, "LC-ωPBE-D3(BJ)": 56.7, "CCSD(T)": 45.1, "ωB97M-V in C-PCM": 33.4}, "energy_without_thermal_terms_by_ωB97M-V_kJ_per_mol": -35.5, "note": "By ωB97M-V, with the thermal terms, it lies under a neighbouring minimum, and so is no barrier from that side.", "centre": "Si2", "centre's_charge": 2.05, "centre's_neighbours": [{"atoms": "Si2–Si5", "group": "SiH₃, which leaves", "length_ang": 4.717, "bond_order": 0, "charge": -0.19}, {"atoms": "Si2–O1", "group": "OH", "length_ang": 1.665, "bond_order": 0.69, "charge": -0.87, "hydrogen_bonds_accepted": 1, "angle_from_the_leaving_atom": 41}, {"atoms": "Si2–F3", "group": "F", "length_ang": 1.634, "bond_order": 0.6, "charge": -0.6, "hydrogen_bonds_accepted": 0, "angle_from_the_leaving_atom": 138}, {"atoms": "Si2–F4", "group": "F", "length_ang": 1.688, "bond_order": 0.53, "charge": -0.65, "hydrogen_bonds_accepted": 0, "angle_from_the_leaving_atom": 61}, {"atoms": "Si2–F6", "group": "F", "length_ang": 1.635, "bond_order": 0.59, "charge": -0.6, "hydrogen_bonds_accepted": 0, "angle_from_the_leaving_atom": 94}, {"atoms": "Si2–F7", "group": "F", "length_ang": 1.706, "bond_order": 0.49, "charge": -0.62, "hydrogen_bonds_accepted": 1, "angle_from_the_leaving_atom": 121}], "other_changing_bonds": [{"atoms": "Si5–H18", "length_ang": 2.092, "bond_order": 0.32}, {"atoms": "O8–H17", "length_ang": 1.219, "bond_order": 0.41}, {"atoms": "O9–H17", "length_ang": 1.202, "bond_order": 0.43}, {"atoms": "O9–H18", "length_ang": 1.078, "bond_order": 0.58}]}, {"point": "the products' complex", "molecules": "SiHOF₄⁻ + SiH₄ + 3 H₂O", "free_energy_at_25_C_kJ_per_mol": {"ωB97M-V": -124.5, "PBE0-D3(BJ)": -99.6, "r²SCAN-D4": -122.6, "LC-ωPBE-D3(BJ)": -104.1, "CCSD(T)": -121.5, "ωB97M-V in C-PCM": -132.1}, "energy_without_thermal_terms_by_ωB97M-V_kJ_per_mol": -199.1, "centre": "Si2", "centre's_charge": 2.04, "centre's_neighbours": [{"atoms": "Si2–Si5", "group": "SiH₄, which leaves", "length_ang": 4.096, "bond_order": 0, "charge": 0.57}, {"atoms": "Si2–O1", "group": "OH", "length_ang": 1.653, "bond_order": 0.71, "charge": -0.89, "hydrogen_bonds_accepted": 1}, {"atoms": "Si2–F3", "group": "F", "length_ang": 1.692, "bond_order": 0.52, "charge": -0.65, "hydrogen_bonds_accepted": 0}, {"atoms": "Si2–F4", "group": "F", "length_ang": 1.641, "bond_order": 0.59, "charge": -0.61, "hydrogen_bonds_accepted": 0}, {"atoms": "Si2–F6", "group": "F", "length_ang": 1.641, "bond_order": 0.59, "charge": -0.61, "hydrogen_bonds_accepted": 0}, {"atoms": "Si2–F7", "group": "F", "length_ang": 1.701, "bond_order": 0.51, "charge": -0.66, "hydrogen_bonds_accepted": 0}]}], "barrier": {"at_25_C_kJ_per_mol": {"ωB97M-V": 62.1, "PBE0-D3(BJ)": 67.9, "r²SCAN-D4": 56.9, "LC-ωPBE-D3(BJ)": 87.0, "CCSD(T)": 70.8, "ωB97M-V in C-PCM": 60.2}, "range_over_the_methods_kJ_per_mol": 30.1, "that_range_as_percent_of_ωB97M-V's_barrier": 48, "by_ωB97M-V_it_runs": "from intermediate 2 to saddle 3", "its_parts_by_ωB97M-V_kJ_per_mol": {"energy_in_a_vacuum": 91.9, "the_continuum": -23.8, "zero_point_energy": -6.8, "thermal_enthalpy": -1.9, "minus_T_times_entropy": 2.7}, "the_same_rise_by_the_structures'_B3LYP-D4_kJ_per_mol": 72.8}, "rates": [{"celsius": 25, "barrier_by_ωB97M-V_kJ_per_mol": 62.1, "log10_of_the_rate_per_second_with_1_mol_per_L_of_etchant": {"ωB97M-V": 1.9, "PBE0-D3(BJ)": 0.9, "r²SCAN-D4": 2.8, "LC-ωPBE-D3(BJ)": -2.4, "CCSD(T)": 0.4, "ωB97M-V in C-PCM": 2.2}, "log10_of_the_dilute_rate_constant_from_the_separate_reactants_by_ωB97M-V_L_per_mol_s": 2.4}, {"celsius": 80, "barrier_by_ωB97M-V_kJ_per_mol": 72.1, "log10_of_the_rate_per_second_with_1_mol_per_L_of_etchant": {"ωB97M-V": 2.2, "PBE0-D3(BJ)": 0.9, "r²SCAN-D4": 3.6, "LC-ωPBE-D3(BJ)": -1.9, "CCSD(T)": 0.5, "ωB97M-V in C-PCM": 2.5}}], "net_reaction": {"about": "That bond's reaction with the neutral reagent, between separate molecules in the continuum with no explicit water, each at 1 mol/L but for water, which is pure. Against eight measured equilibria, ωB97M-V's net reactions are 28 kJ/mol (109%) too favourable for the four in which HF replaces a borate's OH, and 6 (47%) off on average for the rest. Against the NBS tables (Wagman et al., J. Phys. Chem. Ref. Data 11, Suppl. 2, 1982), ωB97M-V in SMD hydrates a lone HF 14 kJ/mol (43%) too weakly, and a water 4 kJ/mol (16%) too strongly, which by itself makes the side with HF too high.", "smiles": "F + O[Si](F)(F)[SiH3] >> O[Si](F)(F)F + [SiH4]", "free_energy_at_25_C_kJ_per_mol": {"ωB97M-V": -144.2, "PBE0-D3(BJ)": -125.5, "r²SCAN-D4": -144.9, "LC-ωPBE-D3(BJ)": -128.7, "CCSD(T)": -144.6, "ωB97M-V in C-PCM": -145.9}, "energy_without_thermal_terms_by_ωB97M-V_kJ_per_mol": -139.3}, "other_saddles_or_held_points": {"about": "These are the structures' own B3LYP-D4 energies, with no thermal terms, above the reactants' complex. None is on the paths above.", "list": [{"between": ["intermediate 1", "an adduct"], "is_a_saddle": true, "energy_kJ_per_mol": 21.4, "changing_bonds_ang": ["Si–F 2.24", "F–H 1.23", "O–H 1.13"]}, {"between": ["intermediate 4", "intermediate 2"], "is_a_saddle": true, "energy_kJ_per_mol": 69.9, "changing_bonds_ang": ["O–H 1.45", "Si–Si 3.21", "O–H 1.05"]}, {"between": ["the products' complex", "an adduct"], "is_a_saddle": true, "energy_kJ_per_mol": 78.1, "changing_bonds_ang": ["Si–Si 3.05", "Si–H 2.27"]}, {"between": ["the products' complex", "intermediate 2"], "is_a_saddle": true, "energy_kJ_per_mol": 80.9, "changing_bonds_ang": ["O–H 1.43", "Si–Si 3.30", "O–H 1.40", "O–H 1.08", "O–H 1.06"]}]}, "starts_in_the_search": 7675, "series": ["Si–SiH₃, with OH or F on the centre, in which what changes is the number of F groups on the centre", "Si(OH)F₂–SiH₃ with each etchant"], "structures_ang": {"the separate cluster": ["O -1.196 1.135 -1.026", "Si -0.057 -0.004 -0.840", "F -0.534 -1.369 -1.561", "F 1.257 0.402 -1.687", "Si 0.439 -0.342 1.413", "H -1.529 1.411 -1.896", "H 0.982 0.920 1.968", "H -0.807 -0.726 2.118", "H 1.445 -1.427 1.511"], "the reactants' complex": ["O -2.100 0.489 -0.690", "Si -2.108 -0.901 0.107", "F -1.099 -1.963 -0.604", "F -3.559 -1.558 -0.161", "Si -1.649 -0.852 2.396", "F 2.488 -0.140 1.153", "F 1.431 1.879 1.307", "O 1.356 0.745 -2.752", "O 1.766 -1.381 -1.086", "O -0.106 2.079 -0.858", "H -1.295 1.126 -0.721", "H -0.253 -0.395 2.594", "H -2.590 0.091 3.050", "H -1.823 -2.214 2.960", "H 1.961 0.870 1.242", "H 1.561 -0.048 -2.193", "H 2.218 1.133 -2.967", "H 0.871 -1.723 -0.932", "H 2.024 -0.952 -0.233", "H 0.453 1.678 -1.570", "H 0.453 2.038 -0.043"], "saddle 1": ["O 0.014 0.784 0.609", "Si 0.499 1.652 -0.681", "F 2.036 1.331 -1.098", "F 0.806 3.084 0.081", "Si -0.971 2.243 -2.385", "F 0.205 -0.258 -1.932", "F -1.299 -1.998 -1.946", "O 1.813 -0.178 2.501", "O 0.745 -2.701 2.143", "O -1.307 -1.494 0.742", "H 1.197 0.273 1.880", "H -1.395 3.664 -2.255", "H -0.324 2.079 -3.711", "H -2.187 1.395 -2.315", "H -1.376 -1.865 -0.161", "H -0.611 -1.188 -1.956", "H 1.632 0.220 3.366", "H 0.477 -3.083 2.992", "H 1.171 -1.837 2.370", "H -0.492 -0.082 0.544", "H -0.632 -2.041 1.212"], "intermediate 1": ["O -1.074 -1.773 1.058", "Si -1.796 -1.219 -0.361", "F -3.247 -0.812 0.494", "F -0.357 -1.663 -1.225", "Si -1.673 1.004 -1.110", "F 1.292 1.397 2.161", "F -2.626 -2.364 -1.208", "O 2.203 -0.670 -0.928", "O 1.432 -0.935 1.662", "O 2.116 2.065 -0.399", "H -1.647 -1.696 1.835", "H -0.606 1.263 -2.114", "H -1.416 1.906 0.049", "H -2.966 1.438 -1.711", "H 1.773 1.972 0.515", "H 1.846 -0.929 0.757", "H 0.514 -1.277 1.497", "H 1.335 0.363 1.970", "H 2.150 0.313 -0.880", "H 1.442 2.579 -0.869", "H 1.308 -0.963 -1.192"], "saddle 2": ["O 0.065 -1.072 0.852", "Si 0.380 0.625 0.747", "F 0.704 0.381 -0.915", "F 2.025 0.541 1.186", "Si 0.223 2.966 0.418", "F -1.712 0.796 0.195", "F -0.155 0.801 2.375", "O -2.422 -0.501 -1.632", "O 3.467 -1.699 0.454", "O -0.809 -2.451 -1.218", "H -0.435 -2.001 -0.401", "H -0.784 3.638 1.297", "H 1.503 3.703 0.683", "H -0.153 3.357 -0.977", "H -2.201 -0.057 -2.468", "H -0.300 -1.328 1.710", "H 2.804 -2.355 0.193", "H 2.939 -0.917 0.714", "H -1.239 -3.260 -0.901", "H -1.832 -1.338 -1.571", "H -2.071 0.171 -0.741"], "intermediate 2": ["O -0.721 -1.554 1.442", "Si -1.432 -0.263 0.174", "F -2.466 0.243 1.428", "F -0.284 -0.922 -0.957", "Si -2.190 1.311 -1.435", "F -0.191 0.756 0.812", "F -2.526 -1.504 -0.241", "O 2.436 -0.699 -0.793", "O 1.881 -1.690 1.690", "O 2.014 2.003 -0.162", "H -1.025 -2.458 1.262", "H -1.124 2.274 -1.863", "H -3.330 2.178 -0.999", "H -2.659 0.678 -2.709", "H 1.156 1.656 0.165", "H 2.215 -1.319 0.832", "H 0.287 -1.595 1.544", "H 2.200 -1.083 2.375", "H 2.488 0.272 -0.648", "H 1.785 2.550 -0.928", "H 1.484 -0.833 -0.988"], "saddle 3": ["O 0.851 1.130 -0.552", "Si -0.770 1.850 -0.461", "F -1.128 0.995 -1.828", "F -0.444 3.297 -1.131", "Si -1.366 -0.948 1.514", "F -2.383 2.019 -0.144", "F -0.421 2.189 1.118", "O -0.783 -2.095 -1.599", "O 2.086 0.355 1.579", "O 1.369 -0.650 -2.292", "H 1.359 0.903 0.301", "H -2.348 -0.162 2.371", "H -0.173 -0.849 2.477", "H -1.804 -2.342 1.963", "H 2.343 1.063 2.193", "H -0.996 -1.630 -0.741", "H 1.077 0.426 -1.277", "H 1.358 -0.119 2.032", "H 0.635 -1.295 -2.095", "H 2.192 -1.114 -2.077", "H -0.654 -3.023 -1.350"], "intermediate 3": ["O 1.275 -0.896 0.213", "Si 2.682 -1.440 0.998", "F 1.992 -2.964 1.071", "F 3.293 0.113 0.882", "Si -2.172 2.533 0.333", "F 2.822 -1.401 2.620", "F 3.949 -2.027 0.158", "O -0.746 -2.207 -0.394", "O -2.044 -0.239 -1.654", "O 0.812 1.397 -0.664", "H 0.444 -1.512 -0.029", "H -2.447 2.329 1.817", "H -1.830 4.017 0.381", "H -3.617 2.674 -0.128", "H -1.952 0.577 -1.094", "H -0.546 -2.906 -1.038", "H 1.124 0.091 -0.125", "H -3.000 -0.356 -1.766", "H 1.380 2.082 -0.274", "H -0.130 1.662 -0.419", "H -1.288 -1.527 -0.887"], "saddle 4": ["O -0.144 -1.498 0.566", "Si -0.711 -3.084 0.655", "F -1.059 -3.785 2.087", "F -0.924 -3.995 -0.682", "Si -0.340 2.893 -1.785", "F -2.288 -2.516 0.533", "F 0.880 -3.605 0.771", "O 1.717 1.910 0.708", "O 2.111 -0.667 0.714", "O -1.564 0.637 0.421", "H -0.772 -0.694 0.488", "H -1.752 3.252 -2.230", "H 0.253 4.295 -1.843", "H 0.177 2.393 -3.128", "H 2.623 -0.895 -0.080", "H 1.365 2.204 1.564", "H 0.975 -1.142 0.625", "H 1.995 0.342 0.706", "H -1.097 1.306 -0.158", "H -2.441 0.525 0.019", "H 0.995 2.123 0.050"], "intermediate 4": ["O -1.267 0.222 0.008", "Si -1.501 1.873 -0.041", "F -0.240 2.895 -0.232", "F -1.262 1.933 1.646", "Si 0.175 -1.807 -2.650", "F -2.979 2.533 0.174", "F -1.746 1.853 -1.709", "O 0.941 1.068 3.012", "O 2.101 -1.895 0.022", "O 0.344 -1.021 1.615", "H -1.265 -0.237 -0.858", "H -0.432 -3.029 -3.333", "H -1.169 -1.141 -2.313", "H 0.436 -0.994 -3.915", "H -0.331 -0.571 1.000", "H 1.759 1.518 2.750", "H 2.822 -1.256 -0.110", "H 1.586 -1.895 -0.859", "H 0.698 -0.265 2.202", "H 1.114 -1.365 0.995", "H 0.217 1.583 2.596"], "saddle 5": ["O 0.308 0.492 1.255", "Si 1.950 0.747 1.161", "F 2.760 1.532 2.344", "F 2.294 -0.730 1.901", "Si -1.122 -2.811 0.779", "F 2.807 0.291 -0.155", "F 1.651 2.250 0.413", "O -1.439 1.241 -0.619", "O -2.067 -0.897 -1.560", "O 0.361 2.694 -1.961", "H 0.039 -0.384 1.593", "H -0.574 -2.019 1.968", "H 0.046 -3.772 0.627", "H -2.059 -3.715 1.564", "H -1.524 -1.096 -2.344", "H -0.865 1.774 -1.241", "H -1.746 0.181 -1.137", "H -1.763 -1.607 -0.808", "H 0.789 2.238 -2.703", "H 0.977 2.590 -1.206", "H -0.822 1.001 0.130"], "the products' complex": ["O 0.051 0.868 0.583", "Si 0.813 2.335 0.570", "F 1.989 1.737 1.629", "F 1.994 2.706 -0.507", "Si 1.489 -0.845 -1.922", "F 0.440 3.500 1.664", "F -0.333 2.998 -0.498", "O 0.294 -1.486 1.851", "O -2.000 -2.259 0.544", "O -2.210 0.169 -0.732", "H 0.452 -1.724 -1.337", "H 2.514 -0.516 -0.904", "H 2.145 -1.560 -3.048", "H 0.869 0.396 -2.443", "H -2.223 -0.727 -0.311", "H 0.158 -1.350 2.800", "H -1.762 -2.967 -0.073", "H -1.168 -2.069 1.047", "H -3.018 0.605 -0.423", "H -0.780 0.764 0.055", "H 0.288 -0.576 1.454"]}, "run_times": ["search by a learned potential (OrbMol-v2) plus a model of solvation, 2 runs (12 to 21 atoms): 333 to 1,085 s each on 16 vCPUs (AMD EPYC, Intel Xeon).", "convergence of saddles, with the descents to their ends, by B3LYP-D4 in C-PCM water, in PySCF, 9 runs (21 atoms): 362 to 622 s each on 8 vCPUs (AMD EPYC, Intel Xeon).", "relaxation of the lowest candidates by B3LYP-D4 in C-PCM water, in PySCF, 6 runs (21 atoms): 293 to 446 s each on 8 vCPUs (AMD EPYC).", "vibrations by B3LYP-D4 in C-PCM water, in PySCF, 11 runs (21 atoms): 333 to 769 s each on 16 vCPUs (AMD EPYC, Intel Xeon).", "def2-TZVPD single points in PySCF, in four functionals in SMD water, and in ωB97M-V also in C-PCM and a vacuum, 19 runs (2 to 21 atoms): 11 to 612 s each on 4 vCPUs (AMD EPYC, Intel Xeon).", "search by a learned potential (OrbMol-v2) plus a model of solvation, 4 runs (2 to 9 atoms): 11 to 184 s each on 4 vCPUs (AMD EPYC).", "relaxation of the lowest candidates by B3LYP-D4 in C-PCM water, in PySCF, 5 runs (2 to 12 atoms): 12 to 105 s each on 4 vCPUs (AMD EPYC).", "vibrations by B3LYP-D4 in C-PCM water, in PySCF, 5 runs (2 to 12 atoms): 7 to 189 s each on 4 vCPUs (AMD EPYC)."]}